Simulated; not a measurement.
{"formula": "Ca2Sc4As3O2", "space_group": "I4/mmm", "property": "orbital make-up of the electronic states", "method": {"name": "r²SCAN, with Löwdin's projections of the states", "program": "our DFT code", "known_error": "In our tests on 61 crystals, our DFT code and VASP agreed within 0.05 eV on a centre and 1 point on a share nine times in ten, but another choice of orbitals often changes a share by 10 to 60% of itself, and typically moves a centre by 0.1 eV, or by 0.3 for an early metal's d and 0.7 for a metal's p."}, "notes": ["Our DFT code projects the states on free atoms' orbitals, made orthogonal by Löwdin's method, and our own script averages over energy, so counts and shares are approximate.", "A shell's centre is the mean energy of the middle 80% of its filled states, over all its element's atoms, and its marks are the means around their 10% and 90% points. Its count includes its share of the bonds, so a formally empty shell has one too.", "What a shell has below the lowest energy that is counted, as in the 2s bands of N, O and F, is left out, so its count can be short.", "Energies are from the Fermi level, and states are counted down to −12 eV, or −17 for As 4s. A shell may have gaps between its marks, so its centre is a mean and needn't be a level. Weight in a distant band can pull a mark far out, and the centre too.", "Densities of states are of both spins, and are converged to about 5%, except beside narrow peaks and in dips. Those at the Fermi level are averaged over about 0.1 eV, so beside a steep edge they take in its tail.", "The rest of the states lies in shells that aren't named, such as most elements' outer s, or in no orbital, as between the atoms. Most metals' empty p shells aren't projected on, so their neighbours' counts and shares take in part of that weight.", "The empty d shell of Ca is projected on for the shares, and not for the counts.", "The d shells of Ca and Sc are wide enough to take in part of the neighbours' states, so their weight in the filled states and at the Fermi level can be too high."], "structure": {"cell": {"a": 4.264, "c": 22.724}, "sites": [["Ca", "4e", 0, 0, 0.3043], ["Sc", "8g", 0, 0.5, 0.0787], ["As", "2a", 0, 0, 0], ["As", "4e", 0, 0, 0.1692], ["O", "4e", 0, 0, 0.4106]], "relaxed_in": "r²SCAN", "starting_structure": "a calculated one from the Alexandria database"}, "values": {"filled_shells": {"Sc 3d": {"electrons_per_atom": 1.7, "centre_eV": -3.13, "lower_mark_eV": -7.0, "upper_mark_eV": -0.2}, "As 4s": {"electrons_per_atom": 1.6, "centre_eV": -11.69, "lower_mark_eV": -12.4, "upper_mark_eV": -10.7}, "As 4p": {"electrons_per_atom": 4.4, "centre_eV": -3.59, "lower_mark_eV": -5.0, "upper_mark_eV": -2.6}, "O 2p": {"electrons_per_atom": 5.0, "centre_eV": -6.39, "lower_mark_eV": -7.2, "upper_mark_eV": -5.3}}, "states_at_the_fermi_level_per_eV_per_atom": 0.39, "mean_states_per_eV_per_atom_in_ranges_from_the_fermi_level": {"−1.5 to 0 eV": 0.18, "−0.3 to 0 eV": 0.3, "0 to 0.3 eV": 0.55, "0 to 1.5 eV": 0.79}, "shares_at_the_fermi_level_percent": {"Sc 3d": 79, "Ca 3d": 9, "As 4p": 3, "O 2p": 2, "the rest": 6}, "states_at_the_fermi_level_per_eV_per_atom_of_its_element": {"Ca 3d": 0.2, "Sc 3d": 0.84, "As 4s": 0.003, "As 4p": 0.048, "O 2p": 0.048}}, "ground_state": {"method": "r²SCAN", "program": "our DFT code", "energy_above_hull_meV_per_atom": 21, "magnetic_order": "none"}, "notes_on_the_results": {"notes": ["Within 1.5 eV of the Fermi level the density of states, per eV and atom and averaged over about 0.1 eV, is highest (1.16) at +1.05 eV. Unaveraged, it is under 0.002, as in a gap or a very light band, from about −1.82 to −1.22 eV."]}, "run_times": {"this_property": ["Our DFT code, r²SCAN single point with density of states, 2 runs (11 atoms, 9×9×9 k-mesh, 16×16×16 k-mesh for the density of states): 32 s each on 16 vCPUs (AMD EPYC).", "Of these, the runs added for the analysis of the shells (methods run: r²SCAN) used 8.5 vCPU-minutes.", "Of these, the runs added for the analysis of the Fermi level (methods run: r²SCAN) used 8.5 vCPU-minutes.", "A calculation may also rest on runs that weren't added for it."]}}